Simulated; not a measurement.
{"formula": "YNi2CuGa4", "space_group": "R-3m", "property": "orbital make-up of the electronic states", "method": {"name": "r²SCAN, with Löwdin's projections of the states", "program": "our DFT code", "known_error": "In our tests on 61 crystals, our DFT code and VASP agreed within 0.05 eV on a centre and 1 point on a share nine times in ten, but another choice of orbitals often changes a share by 10 to 60% of itself, and typically moves a centre by 0.1 eV, or by 0.3 for an early metal's d and 0.7 for a metal's p."}, "notes": ["Our DFT code projects the states on free atoms' orbitals, made orthogonal by Löwdin's method, and our own script averages over energy, so counts and shares are approximate.", "A shell's centre is the mean energy of the middle 80% of its filled states, over all its element's atoms, and its marks are the means around their 10% and 90% points. Its count includes its share of the bonds, so a formally empty shell has one too.", "Energies are from the Fermi level, and states are counted down to −12 eV, or −17 for Y 4d, Ga 4s and Ga 4p. A shell may have gaps between its marks, so its centre is a mean and needn't be a level. Weight in a distant band can pull a mark far out, and the centre too.", "Densities of states are of both spins, and are converged to about 5%, except beside narrow peaks and in dips. Those at the Fermi level are averaged over about 0.1 eV, so beside a steep edge they take in its tail.", "The rest of the states lies in shells that aren't named, such as most elements' outer s, or in no orbital, as between the atoms. Most metals' empty p shells aren't projected on, so their neighbours' counts and shares take in part of that weight.", "The d shell of Y is wide enough to take in part of the neighbours' states, so its weight in the filled states and at the Fermi level can be too high."], "values": {"filled_shells": {"Y 4d": {"electrons_per_atom": 2.1, "centre_eV": -2.17, "lower_mark_eV": -6.4, "upper_mark_eV": -0.3}, "Ni 3d": {"electrons_per_atom": 8.9, "centre_eV": -1.95, "lower_mark_eV": -3.4, "upper_mark_eV": -0.9}, "Cu 3d": {"electrons_per_atom": 9.7, "centre_eV": -3.88, "lower_mark_eV": -5.2, "upper_mark_eV": -2.6}, "Ga 4s": {"electrons_per_atom": 1.1, "centre_eV": -7.01, "lower_mark_eV": -10.2, "upper_mark_eV": -2.6}, "Ga 4p": {"electrons_per_atom": 2.4, "centre_eV": -3.76, "lower_mark_eV": -8.5, "upper_mark_eV": -0.7}}, "states_at_the_fermi_level_per_eV_per_atom": 0.43, "mean_states_per_eV_per_atom_in_ranges_from_the_fermi_level": {"−1.5 to 0 eV": 0.59, "−0.3 to 0 eV": 0.46, "0 to 0.3 eV": 0.37, "0 to 1.5 eV": 0.27}, "shares_at_the_fermi_level_percent": {"Ga 4p": 37, "Ni 3d": 29, "Y 4d": 22, "Cu 3d": 4, "Ga 4s": 3, "the rest": 5}, "states_at_the_fermi_level_per_eV_per_atom_of_its_element": {"Y 4d": 0.74, "Ni 3d": 0.49, "Cu 3d": 0.12, "Ga 4s": 0.028, "Ga 4p": 0.32}}, "structure": {"cell": {"a": 4.064, "c": 25.638}, "sites": [["Y", "3a", 0, 0, 0], ["Ni", "6c", 0, 0, 0.2333], ["Cu", "3b", 0, 0, 0.5], ["Ga", "6c", 0, 0, 0.1295], ["Ga", "6c", 0, 0, 0.4031]], "relaxed_in": "r²SCAN", "starting_structure": "a calculated one from the Alexandria database"}, "ground_state": {"method": "r²SCAN", "program": "our DFT code", "energy_above_hull_meV_per_atom": 102, "magnetic_order": "none"}, "notes_on_the_results": {"notes": ["Within 1.5 eV of the Fermi level the density of states, per eV and atom and averaged over about 0.1 eV, is highest (0.91) at −1.00 eV. Within 1.5 eV of the Fermi level it is lowest (0.18) at +1.30 eV."]}, "run_times": {"this_property": ["Our DFT code, r²SCAN single point with density of states (8 atoms, 10×10×10 k-mesh, 19×19×19 k-mesh for the density of states): 23 s on 16 vCPUs (AMD EPYC)."]}}